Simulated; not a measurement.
{"formula": "LaGdCu2O2Se2", "space_group": "P4mm", "property": "magnetic ground state among collinear orders", "method": {"name": "r²SCAN", "program": "dft", "known_error": "On compounds whose moments are Gd's in our tests, it told rightly whether a magnet has a net moment or is an antiferromagnet in 74 of 88, and gave a net moment to 14 of the 68 antiferromagnets. Its competing phases and elements may have used any of our builds. Put on one zero, their energies agreed within 0.13 meV per atom in nine of ten, but about one magnetic run in fifty ended in another state."}, "notes": ["The moments are spins alone, and a site's is that within a sphere whose radius is about 0.4 of its atom's shortest bond.", "r²SCAN binds monovalent Cu in oxides too weakly against divalent Cu and the metal, by about 0.1 eV for each Cu atom in our test against measurement. So it makes Cu₂O unstable against CuO and Cu, though the real one is stable.", "The gap in r²SCAN is typically 20 to 30% too narrow, by our tests."], "caution": "Some of these results are doubtful; see the notes after them.", "values": {"magnetic_order": "antiferromagnetic", "kind_of_order_is_decided_in_this_method": true, "net_moment_μB_per_formula_unit": 0.0, "site_moments_μB": {"Gd": [6.85, -6.85]}, "list_of_orders": [{"order": "the ground state's order (spins opposed in all of the Gd–Gd pairs at 3.98 Å and none at 8.78 Å)", "energy_meV_per_magnetic_atom": -1.7}, {"order": "spins opposed in all of the Gd–Gd pairs at 3.98 Å and all at 8.78 Å", "energy_meV_per_magnetic_atom": -1.7}, {"order": "spins opposed in half of the Gd–Gd pairs at 3.98 Å and all at 8.78 Å", "energy_meV_per_magnetic_atom": -0.9}, {"order": "spins opposed in half of the Gd–Gd pairs at 3.98 Å and none at 8.78 Å", "energy_meV_per_magnetic_atom": -0.9}, {"order": "parallel spins", "energy_meV_per_magnetic_atom": 0}]}, "structure": {"cell": {"a": 3.984, "c": 8.78}, "sites": [["La", "1a", 0, 0, 0], ["Gd", "1b", 0.5, 0.5, 0.2726], ["Cu", "2c", 0.5, 0, 0.6335], ["O", "2c", 0.5, 0, 0.1459], ["Se", "1a", 0, 0, 0.4628], ["Se", "1b", 0.5, 0.5, 0.8076]], "relaxed_in": "r²SCAN", "starting_structure": "a calculated one from the Open Quantum Materials Database"}, "ground_state": {"method": "r²SCAN", "program": "dft", "energy_above_hull_meV_per_atom": 7}, "notes_on_the_results": {"notes": ["By their coarse meshes of k-points, the list's energies can be several meV off.", "Spins are opposed in all of the Gd–Gd pairs at 3.98 Å and in none at 5.63 Å. The spins form alternating (110) layers, 2.8 Å apart.", "This is the lowest state found from six collinear starts. The list's distances and energies, per Gd, are from rougher runs with fewer k-points, on the structure relaxed from parallel spins. With the full k-points, and relaxed only where that promised a gain, this state lies 1.7 meV per Gd below parallel spins. Relaxing this order promised next to no gain, so its structure is the one to which the parallel start relaxed. The list leaves out further states, from 0.0 up."]}}